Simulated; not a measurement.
{"formula": "MgIrBi", "space_group": "F-43m", "property": "optical response and colour of a metal", "method": {"name": "r²SCAN", "program": "dft", "known_error": "In our tests on 21 metals, its reflectance near 633 nm missed the measured one by 4 percentage points in the median, but by 19 to 28 in copper, TiN and AuAl₂, and in an earlier test by 38 in VN."}, "notes": ["The spectrum is that of independent particles, without local fields or spin–orbit coupling. The free electrons' damping isn't calculated, but taken as 0.1 eV. The transitions between bands are smeared by 0.1 eV, and their lifetimes, which would smooth peaks and dips, are left out.", "A reflectance is a flat surface's at normal incidence, and the colour is that of its mirror reflection in daylight. They and ε are means over polarisations. The film is free-standing and has that mean ε, and the sunlight is AM1.5G. The sphere is far smaller than the wavelength, and a value for a range is a mean over photon energy.", "The lowest plasmon is taken as the first energy at which ε₁ rises through zero with an ε₂ under 2, or under 5 if that zero is sharp. The strongest peak of energy loss can lie far higher. Over 8 eV ε₁ often grazes zero, so the plasmon can be many eV wide, and another zero could have counted. Its energy hasn't been tested against measurement."], "structure": {"cell": {"a": 6.395}, "sites": [["Mg", "4a", 0, 0, 0], ["Ir", "4c", 0.25, 0.25, 0.25], ["Bi", "4b", 0.5, 0.5, 0.5]], "relaxed_in": "r²SCAN", "starting_structure": "a calculated one from the Alexandria database"}, "values": {"unscreened_plasma_energy_of_free_electrons_eV": 5.63, "lowest_plasmon_eV": 14.34, "interband_onset_eV": null, "reflectance_percent": {"450 nm": 45, "550 nm": 52, "633 nm": 54, "650 nm": 55}, "permittivity_at_633_nm": {"ε1": -3.5, "ε2": 15}, "interband_ε2": {"0.5 eV": 16, "0.75 eV": 16, "1 eV": 28, "1.25 eV": 24, "1.5 eV": 15, "2 eV": 15, "3 eV": 9.2, "5 eV": 4.8}, "plasmonic_quality_−ε1/ε2_at_633_nm": 0.22, "colour_CIELAB": {"L*": 77, "a*": -1, "b*": 6, "C*": 6}, "sunlight_absorbed_by_an_opaque_piece_percent": 41, "daylight_through_a_10_nm_film_percent": 32, "absorption_of_a_small_sphere_in_water_um2_per_um3": {"400 to 700 nm": 22, "700 to 1350 nm": 6.8}, "mean_interband_ε2_from_800_to_2500_nm": 21}, "ground_state": {"method": "r²SCAN", "program": "dft", "energy_above_hull_meV_per_atom": 79, "magnetic_order": "none"}, "notes_on_the_results": {"notes": ["The mean ε₁ first rises through zero at 3.25 eV, but with an ε₂ of 7.6 that is too damped to count as a plasmon. The lowest zero that is sharp, or has little loss, is the plasmon at 14.34 eV.", "Up to 8 eV, the mean ε₂ of the transitions between bands has local peaks of 33 at 1.1 eV, 10 at 3.8 eV and 12 at 6.5 eV. It is already over 1 at 0.3 eV, the lowest energy that is looked at, so no onset is given. A clear window, in which it stays under 1 just above the plasmon, is looked for only where the plasmon lies under 5 eV.", "Between 0.5 and 5 eV, a small sphere of it in water absorbs with its most prominent peak at 4.48 eV, where its cross-section for each volume is 79 μm² per μm³ and ε is −1.3 + 5.2i. The sphere's plasmon needs ε₁ near −3.5 and a small ε₂."]}, "run_times": {"this_property": ["r²SCAN single point with independent-particle optics (3 atoms, 1,024 k-points, 47 bands, k·p interpolation between the k-points): 19 s on 4 vCPUs (AMD EPYC)."]}}